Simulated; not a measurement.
{"formula": "Zr2C", "space_group": "Fd-3m", "property": "relaxed structure and formation energy", "method": {"name": "r²SCAN", "program": "dft", "known_error": "On alloys and other crystals with few anions or none in our tests, it missed measured formation enthalpies by 0.05 eV per atom and volumes by 1.5% on average. Its competing phases and elements may have used any of our builds. Put on one zero, their energies agreed within 0.13 meV per atom in nine of ten, but about one magnetic run in fifty ended in another state."}, "notes": ["A learned potential took the relaxation's first steps, and DFT finished it. No distortion of lower symmetry was looked for, except any that an order of spins or orbitals brings, so the crystal may be unstable against one.", "The hull is built from a list of measured and predicted phases of these elements, in the same method. Most of those were relaxed by a learned potential and then loosely by DFT, which in a few left the potential's cell as it was.", "In our tests the cohesive energies of 22 transition metals missed by 0.4 eV per atom on average, and a compound carries its elements' errors in proportion.", "The states at the Fermi level are averaged over about 0.1 eV.", "The formation energy is relative to ω-Zr (lower in r²SCAN than its usual form) and graphite."], "structure": {"origin_choice": 2, "cell": {"a": 9.428}, "sites": [["Zr", "32e", 0.2432, 0.2432, 0.2432], ["C", "16c", 0, 0, 0]], "relaxed_in": "r²SCAN", "before_relaxation": {"source": "a calculated one from the Open Quantum Materials Database", "space_group": "Fd-3m", "origin_choice": 2, "cell": {"a": 9.438}, "sites": [["Zr", "32e", 0.2436, 0.2436, 0.2436], ["C", "16c", 0, 0, 0]]}}, "values": {"formation_energy_eV_per_atom": -0.741, "energy_above_hull_meV_per_atom": 0, "cohesive_energy_eV_per_atom": 7.07, "band_gap_eV": 0.0, "states_at_fermi_level_per_eV_per_atom": 0.29, "unenhanced_sommerfeld_coefficient_mJ_per_K2_per_mol_of_atoms": 0.68, "density_g_per_cm3": 6.16, "volume_Å3_per_atom": 17.46, "magnetic_order": "none", "dimensions_of_bonding": 3, "is_polar": false, "nearest_neighbours_Å": {"Zr–C": 2.29}, "neighbours": {"Zr": "3 C at 2.29 Å and 12 Zr (3 at 3.15, 6 at 3.34 and 3 at 3.51 Å)", "C": "6 Zr at 2.29 Å [CZr₆ octahedron, angles 87 to 93°]"}, "lowest_mixture_of_other_formulas": [{"formula": "Zr3C2", "space_group": "Fddd", "share_of_atoms": 0.833, "formation_energy_eV_per_atom": -0.885, "structure_is_from": "OQMD"}, {"formula": "Zr", "share_of_atoms": 0.167}], "energy_above_that_mixture_meV_per_atom": -3}, "notes_on_the_results": {"notes": ["Through its 3 C, Zr shares edges with 3 Zr, and corners with 9 Zr (Zr–C–Zr 93 to 180°).", "Another structure of this formula, one built by analogy with a form of Ti₂C, in space group R-3m, lies 25 meV per atom above the crystal.", "The relaxed crystal is itself among the listed phases, one built by analogy with a form of Ti₂C.", "No lower state came from starting with parallel spins.", "It has no gap, as the valence and conduction bands overlap, by at least 0.67 eV."]}, "run_times": {"relaxation_and_ground_state": ["The learned potential PET-MAD, first guess at the structure, which DFT may not use (12 atoms): 11 s on 4 vCPUs (Intel Xeon).", "r²SCAN single point, 5 runs (12 atoms): from 8 s (6×6×6 k-mesh, light settings) to 12 s (6×6×6 k-mesh, spin-polarised, light settings) on 4 vCPUs (AMD EPYC), summing to 50 s.", "r²SCAN relaxation (12 atoms, 6×6×6 k-mesh, 5 steps): 11 s on 4 vCPUs (AMD EPYC).", "r²SCAN single point with band energies, 3 runs (12 atoms, 6×6×6 k-mesh): from 6 s (bands at 12 k-points) to 10 s (bands at 45 k-points) on 4 vCPUs (AMD EPYC), summing to 24 s.", "r²SCAN single point with band energies (12 atoms, 6×6×6 k-mesh, bands at 134 k-points): 9 s on 16 vCPUs (AMD EPYC).", "Together these used 8.8 vCPU-minutes."]}}